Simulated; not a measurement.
{"formula": "In2SiS3", "space_group": "P-1", "property": "large polarons", "method": {"name": "r²SCAN+rVV10, by Fröhlich's model and Feynman's solution of it, from the band masses, the Born charges and the vibrations at Γ, with the response to a field in r²SCAN", "program": "dft", "known_error": "In our tests on six simple semiconductors and halides, the electrons' coupling lay within 20% of the value that follows from measurements in five (listed by Devreese, arXiv:cond-mat/0004497) and was half of it in CuCl (whose measured phonon we took from memory), and holes, edges of d or f bands and compounds of Pb, Bi or Po weren't tested."}, "notes": ["Spin–orbit coupling is left out. Where an edge is made of the levels of In, other than s levels, it can change that carrier's mass severalfold, and the other values change with the mass.", "Masses are in electron masses, at the polar phonons' energy from each band edge, and α is the Fröhlich coupling. The model leaves out short-range forces, which can trap a carrier whatever its α.", "Here k is in the reciprocal vectors of the cell that is given.", "The remaining notes are on the crystal's structure and ground state.", "The gap in r²SCAN+rVV10 is typically 20 to 30% too narrow, by our tests."], "caution": "Some of these results are doubtful; see the notes after them.", "structure": {"cell": {"a": 6.272, "b": 6.607, "c": 8.201, "alpha": 113.68, "beta": 93.75, "gamma": 101.52}, "sites": [["In", "2i", -0.0137, 0.1159, 0.3459], ["In", "2i", 0.2857, 0.738, 0.097], ["Si", "2i", 0.4506, 0.5716, 0.6821], ["S", "2i", 0.1219, 0.517, 0.724], ["S", "2i", 0.3246, 0.2708, 0.0784], ["S", "2i", 0.4984, 0.7499, 0.5097]], "relaxed_in": "r²SCAN+rVV10", "starting_structure": "a calculated one from the Alexandria database"}, "values": {"electron_frohlich_coupling": null, "electron_polaron_binding_meV": null, "electron_polaron_mass_m_e": null, "hole_frohlich_coupling": null, "hole_polaron_binding_meV": null, "hole_polaron_mass_m_e": null, "mean_longitudinal_polar_phonon_meV": null}, "ground_state": {"method": "r²SCAN+rVV10", "program": "dft", "energy_above_hull_meV_per_atom": 90, "magnetic_order": "none"}, "notes_on_the_results": {"notes": ["A polar vibration is so soft that the coupling depends on small errors in the forces. The lowest polar one lies at 19 cm⁻¹, and its kinetic energy is 68% In and 26% S. Adding (2.5 meV)² to the square of each vibration's energy changes the coupling by more than our limit of 8%.", "ε∞ is 7.98 and ε₀ is too large to be sure of, and 1/ε∞ − 1/ε₀, as a mean over directions, is 0.102. The longitudinal polar modes that screen most lie between 4 and 31 meV. One mean stands for them only roughly. Of all this, only ε∞ counts as a value.", "Electrons, at a point near k = (−0.17, 0.4, 0.2): the conductivity mass is 0.47, and α uses ⟨√m⟩² = 0.52. Summed over the polar modes, α is 2.36, and with a mean phonon of 15 meV the length √(ħ/2mω) is 22.0 Å. The polaron is bound by 36.8 meV, and its mass is 0.81. With the band's anisotropy, the coupling is taken to add to the polaron's mass as α = 2.67 would in a round band. By direction and band, the masses run from about 0.30 to 1.3 or more, so one mass stands for them only roughly. Another valley at a point near k = (0.18, 0.03, 0.35), 0.05 eV further from the gap, is left out. None of these numbers for the electrons counts as a value, since they rest on that soft vibration.", "Holes, at a point near k = (0.42, 0.38, −0.2): the conductivity mass is 0.68, and α uses ⟨√m⟩² = 0.78. Summed over the polar modes, α is 2.90, and with a mean phonon of 15 meV the length √(ħ/2mω) is 18.0 Å. The polaron is bound by 45.4 meV, and its mass is 1.4. With the band's anisotropy, the coupling is taken to add to the polaron's mass as α = 3.43 would in a round band. By direction and band, the masses run from about 0.40 to 2.6 or more, so one mass stands for them only roughly. Another valley at a point near k = (0.12, −0.46, 0.42), 0.11 eV further from the gap, is left out. None of these numbers for the holes counts as a value, since they rest on that soft vibration.", "The lowest vibration at Γ, at 19 cm⁻¹, is too near zero to tell whether the crystal would distort.", "With so narrow a calculated gap, ε∞ and a light band's mass can be far off, and the polarons' values with them.", "The remaining notes are on the crystal's structure and ground state.", "Another structure of this formula, one built by analogy with a form of Tl₂SiS₃, in space group P-1 too but with its atoms arranged differently, lies 6 meV per atom below the crystal."]}, "run_times": {"this_property": ["r²SCAN+rVV10 finite-difference Γ-point phonons with their ground state (12 atoms, 60 k-points): 8 s on one H100 GPU.", "r²SCAN DFPT permittivity and Born charges with their ground state (12 atoms, 60 k-points, further k-points of its own for the field's response): 3.1 min on 4 vCPUs (Intel Xeon Platinum 8488C).", "r²SCAN+rVV10 single point with band energies, 2 runs (12 atoms, 36 k-points, bands at 393 k-points): 18 s each on 16 vCPUs (Intel Xeon).", "r²SCAN+rVV10 single point with band energies, 5 runs (12 atoms, 36 k-points): from 12 s (bands at 1 k-point) to 19 s (bands at 15 k-points) on 4 vCPUs (Intel Xeon), summing to 77 s.", "Together these used 27 vCPU-minutes and 8 s of an H100."]}}